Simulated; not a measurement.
{"formula": "BaRuIrO6", "space_group": "P312", "property": "Raman spectrum", "method": {"name": "harmonic modes at Γ, from force constants by displacements in r²SCAN", "program": "The DFT code, with our own scripts for the modes and their symmetries", "known_error": "In our tests on 11 magnets with a gap, ten of them with a U, half of 62 measured Raman lines were met within 1.2%, and nine in ten within 3.8%."}, "notes": ["Only a few kinds of bond are examined in naming a mode's motion, so it may also stretch others.", "Scattering by magnons is left out.", "The values leave out spin–orbit coupling.", "The remaining notes are on the crystal's structure and ground state.", "The ground state's two gaps alone don't show whether spin–orbit coupling has inverted the bands.", "With spin–orbit coupling a gap in r²SCAN is usually too narrow, unless the bands are inverted, so it needn't be nearer the real one than the gap without.", "The magnetic orders were compared without spin–orbit coupling, which is strong on Ru and Ir, and can change which is lowest.", "r²SCAN can choose the wrong magnetic order, or give one to a crystal that really has none."], "caution": "The crystal's structure or ground state is in some doubt; see the notes after the results.", "values": {"lines_allowed_by_symmetry": 11, "strongest_line_cm-1": null, "strongest_line_percent_of_area": null, "strongest_line_efficiency_1e-9_per_cm_per_sr": null, "total_efficiency_1e-9_per_cm_per_sr": null, "lines": [{"frequency_cm-1": 88, "symmetry": "E", "kinetic_energy_and_motion": "Ba 74%"}, {"frequency_cm-1": 216, "symmetry": "E", "kinetic_energy_and_motion": "O 87%"}, {"frequency_cm-1": 301, "symmetry": "E", "kinetic_energy_and_motion": "O 90%"}, {"frequency_cm-1": 308, "symmetry": "A1", "kinetic_energy_and_motion": "O 100%"}, {"frequency_cm-1": 313, "symmetry": "E", "kinetic_energy_and_motion": "Ru 49%, Ir 29%, O 22%"}, {"frequency_cm-1": 478, "symmetry": "E", "kinetic_energy_and_motion": "O 90%"}, {"frequency_cm-1": 509, "symmetry": "E", "kinetic_energy_and_motion": "O 99%; stretches Ru–O and Ir–O"}, {"frequency_cm-1": 544, "symmetry": "E", "kinetic_energy_and_motion": "O 92%; stretches Ru–O and Ir–O"}, {"frequency_cm-1": 578, "symmetry": "E", "kinetic_energy_and_motion": "O 95%; stretches Ir–O"}, {"frequency_cm-1": 628, "symmetry": "A1", "kinetic_energy_and_motion": "O 100%; stretches Ru–O and Ir–O"}, {"frequency_cm-1": 664, "symmetry": "A1", "kinetic_energy_and_motion": "O 100%"}], "optical_modes_by_where_symmetry_allows_them": {"Raman": "3A1", "infrared": "5A2", "Raman and infrared": "8E"}}, "structure": {"cell": {"a": 5.289, "c": 5.586}, "sites": [["Ba", "1a", 0, 0, 0], ["Ru", "1d", "1/3", "2/3", 0.5], ["Ir", "1f", "2/3", "1/3", 0.5], ["O", "6l", 0.0018, 0.3897, 0.6896]], "relaxed_in": "r²SCAN", "starting_structure": "a calculated one from the Alexandria database"}, "ground_state": {"method": "r²SCAN", "program": "dft", "energy_above_hull_meV_per_atom": 14, "magnetic_order": "antiferromagnetic"}, "notes_on_the_results": {"notes": ["The lines' areas aren't calculated. The DFT code gives a magnet's only in a GGA, and in PBEsol without a U this one has no gap, or almost none.", "A separate calculation of its harmonic spectrum, by frozen waves, found no imaginary mode at its own wavevectors.", "The remaining notes are on the crystal's structure and ground state.", "Without a U, the gap in r²SCAN of a compound with moments on an open d shell can be several times too narrow."]}, "run_times": {"this_property": ["r²SCAN finite-difference Γ-point phonons with their ground state (18 atoms, 196 k-points, spin-polarised): 7.3 min on 16 vCPUs (Intel Xeon).", "PBEsol single point (18 atoms, 48 k-points, spin-polarised): 18 s on 4 vCPUs (Intel Xeon).", "Together these used 2.0 vCPU-hours."]}}